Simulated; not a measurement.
{"formula": "Mg4Ag3In", "space_group": "P4/mmm", "property": "electric field gradients and quadrupole couplings", "method": {"name": "r²SCAN", "program": "dft", "known_error": "In our tests on 74 crystals, 83 quadrupole couplings of various elements lay typically 10% from the measured ones, and within 25% four times in five, though small ones can be far off."}, "notes": ["The gradients are for atoms at rest. Vzz is the tensor's principal value of largest size. A coupling is the size of eQVzz/h, for the isotope's tabulated quadrupole moment Q (Stone, IAEA, INDC(NDS)-0833, 2021). A site's number counts its element's sites in the structure's order.", "Spin–orbit coupling is left out, which can move the gradients at and beside In. In our tests it moved some heavy elements' by next to nothing, and Bi's in Bi₂Se₃ by over half."], "caution": "Some of these results are doubtful; see the notes after them.", "structure": {"cell": {"a": 4.703, "c": 6.884}, "sites": [["Mg", "4i", 0, 0.5, 0.2361], ["Ag", "1a", 0, 0, 0], ["Ag", "1b", 0, 0, 0.5], ["Ag", "1c", 0.5, 0.5, 0], ["In", "1d", 0.5, 0.5, 0.5]], "relaxed_in": "r²SCAN", "starting_structure": "a calculated one from the Alexandria database"}, "values": {"sites": {"Mg": {"Vzz_1e21_V_per_m2": -0.14, "asymmetry": 0.17, "isotope": "25Mg", "quadrupole_coupling_size_MHz": 0.692, "highest_NQR_line_MHz": 0.206}, "Ag1": {"Vzz_1e21_V_per_m2": 0.59, "asymmetry": 0.0}, "Ag2": {"Vzz_1e21_V_per_m2": -1.01, "asymmetry": 0.0}, "Ag3": {"Vzz_1e21_V_per_m2": 2.2, "asymmetry": 0.0}, "In": {"Vzz_1e21_V_per_m2": -0.27, "asymmetry": 0.0, "Vzz_axis": "along c", "isotope": "115In", "quadrupole_coupling_size_MHz": 5.03, "highest_NQR_line_MHz": 0.839}}}, "ground_state": {"method": "r²SCAN", "program": "dft", "energy_above_hull_meV_per_atom": 10, "magnetic_order": "none"}, "notes_on_the_results": {"notes": ["At In, a coarser mesh of k-points changes the gradient by 7%.", "By Löwdin's projections, In's p orbital along the axis of Vzz holds 1.21 electrons, and the two across it 1.20 each on average. These counts move charge from anions to cations, so they compare only between sites with like neighbours, and to about 0.03 electron. In our tests an imbalance of under 0.2 electron followed the gradient poorly.", "At Mg, Ag1, Ag2 and Ag3, a coarser mesh of k-points may change the gradient by up to a quarter, or by 0.04 × 10²¹ V/m² where it is small."]}, "run_times": {"this_property": ["r²SCAN single point with electric field gradients (8 atoms, 2,592 k-points): 13 s on 16 vCPUs (AMD EPYC).", "r²SCAN single point with electric field gradients (8 atoms, 1,210 k-points): 22 s on 4 vCPUs (AMD EPYC).", "r²SCAN single point (8 atoms, 576 k-points): 20 s on 4 vCPUs (AMD EPYC).", "Together these used 6.3 vCPU-minutes."]}}